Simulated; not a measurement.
{"material": "monolayer HfS₂ on Cu(111)", "family": "contacts to monolayer semiconductors", "design": {"channel": "HfS2", "contact": "Cu", "face": null}, "system": "monolayer HfS₂ on Cu(111)", "channel": "HfS₂", "contact": "Cu", "contact_structure": "fcc", "contact_face": "(111)", "method": "One unstrained sheet on a slab of the contact, relaxed in r²SCAN+rVV10 by our DFT code, with 0.1 eV of Gaussian smearing, from a structure that the learned potential PET-MAD had chosen and relaxed. The free sheet's HSE06 band edges, with spin–orbit shifts from r²SCAN in VASP, are placed by the electrostatic potential at the sheet's innermost atoms. The values are the cells' weighted mean.", "check_against_measurements": {"summary": "Against published spectra of 18 monolayers on clean conductors (such as those of Bruix et al.), hole barriers were 0.20 eV off (root mean square, and 0.64 at worst), and the change from one channel to another 0.13 eV off, while three monolayer transistors' electron barriers (Xing et al. and Liu et al.) were 0.16 to 0.63 eV under the calculated ones. The change from one contact to another is much less sure: in those spectra it was 0.23 eV off, no better than predicting no change (0.20), and in devices, mostly of thicker flakes that were calculated as one sheet, it was 0.34 eV off against 0.42, a gain that rests on one laboratory's series, with only 5 of 14 large calculated changes measured at half their size or more. One more measured contact gave no result, as its relaxation didn't settle. A later comparison, with one spectrum each of MoSSe, WSSe, PtTe₂, phosphorene, arsenene and PbI₂ (such as that of Sakano et al.), was worse: their hole barriers were 0.38 eV off (0.73 for phosphorene), and a change of channel 0.41 eV, against 0.73 for predicting none. Beyond those, only the dichalcogenides of Mo and W, PtSe₂, InSe and GaSe were compared. The other properties, the metallic compounds and most of the other contacts weren't.", "properties": {"electron barrier": {"bar": "missed, with an error of 0.23 eV in a change of contact in spectra, against 0.20 for predicting no change, though it met the bar in devices and, over all the spectra, for a change of channel", "least_change_taken_as_resolved": "0.45 eV"}, "hole barrier": {"bar": "missed, with an error of 0.23 eV in a change of contact in spectra, against 0.20 for predicting no change, though it met the bar in devices and, over all the spectra, for a change of channel", "least_change_taken_as_resolved": "0.45 eV"}}, "failed": {"a barrier's change between two contacts, against spectra": "an error in a change of 0.23 eV, against a bar of 0.40 and 0.20 for predicting no change, though it beat that against devices"}}, "limits": "This is an ideal, clean and static contact to an undoped sheet, unlike a metal that is evaporated straight onto one. The free sheet's edges are moved rigidly, which leaves out the contact's screening of the gap and the mixing of their states. Barriers read from transistors can be far lower. Only pure Fe, Co and Ni have spin, and no charge density wave is looked for, though a contact's free top layer can relax into one. The sheet can shift one thin slab's work function by up to about 0.3 eV.", "caution": "Some of these results are doubtful; see the notes after them.", "definitions": "The electron barrier is the sheet's conduction edge less the Fermi level, and the hole barrier the Fermi level less its valence edge. The spacing is between the two facing planes of atoms. The work of separation parts the two without letting either relax.", "free_sheet": {"structure": "1T", "lattice_A": [3.633, 3.633], "ionisation_energy_eV": 6.946, "electron_affinity_eV": 4.893}, "values": {"electron_barrier_eV": 0.245, "hole_barrier_eV": 1.808, "work_function_of_slab_underside_eV": 4.975, "vacuum_level_change_on_adding_sheet_eV": 0.027, "rigid_work_of_separation_J_per_m2": 0.943, "spacing_between_outer_planes_A": 2.276}, "cells": [{"contact_thickness": "5 planes", "contact_strains": [-0.0069, -0.0069], "area_A2": 102.89, "weight": 0.5, "values": {"electron_barrier_eV": 0.226, "hole_barrier_eV": 1.827, "work_function_of_slab_underside_eV": 4.982, "vacuum_level_change_on_adding_sheet_eV": -0.0, "rigid_work_of_separation_J_per_m2": 0.933, "spacing_between_outer_planes_A": 2.277}, "largest_force_eV_per_A": 0.026, "structure_from_learned_potential": {"cell_A": [[10.9, 0.0, 0.0], [-5.45, 9.439, 0.0], [0.0, 0.0, 27.472]], "symbols": ["Hf", "S", "S", "Hf", "S", "S", "Hf", "S", "S", "Hf", "S", "S", "Hf", "S", "S", "Hf", "S", "S", "Hf", "S", "S", "Hf", "S", "S", "Hf", "S", "S", "Cu", "Cu", "Cu", "Cu", "Cu", "Cu", "Cu", "Cu", "Cu", "Cu", "Cu", "Cu", "Cu", "Cu", "Cu", "Cu", "Cu", "Cu", "Cu", "Cu", "Cu", "Cu", "Cu", "Cu", "Cu", "Cu", "Cu", "Cu", "Cu", "Cu", "Cu", "Cu", "Cu", "Cu", "Cu", "Cu", "Cu", "Cu", "Cu", "Cu", "Cu", "Cu", "Cu", "Cu", "Cu", "Cu", "Cu", "Cu", "Cu", "Cu", "Cu", "Cu", "Cu", "Cu", "Cu", "Cu", "Cu", "Cu", "Cu", "Cu", "Cu", "Cu", "Cu", "Cu", "Cu", "Cu", "Cu", "Cu", "Cu", "Cu", "Cu", "Cu", "Cu", "Cu", "Cu", "Cu", "Cu", "Cu", "Cu", "Cu", "Cu", "Cu", "Cu", "Cu", "Cu", "Cu", "Cu", "Cu", "Cu", "Cu", "Cu", "Cu", "Cu", "Cu", "Cu"], "positions_A": [[8.876, 0.029, 19.043], [8.881, 2.112, 20.472], [10.689, 1.067, 17.512], [7.069, 3.162, 19.047], [7.064, 5.265, 20.458], [8.89, 4.193, 17.528], [5.254, 6.326, 19.038], [5.257, 8.422, 20.449], [7.062, 7.353, 17.491], [12.521, 0.014, 19.01], [12.527, 2.097, 20.452], [14.346, 1.075, 17.514], [10.701, 3.148, 19.051], [10.68, 5.253, 20.462], [12.522, 4.212, 17.585], [8.869, 6.302, 19.03], [8.872, 8.404, 20.445], [10.702, 7.352, 17.549], [16.146, 0.019, 19.04], [16.158, 2.11, 20.47], [17.96, 1.071, 17.516], [14.353, 3.162, 19.051], [14.346, 5.266, 20.463], [16.159, 4.216, 17.54], [12.508, 6.315, 19.072], [12.51, 8.422, 20.469], [14.314, 7.361, 17.558], [-3.171, 8.431, 15.224], [-2.876, 5.971, 15.2], [-0.842, 7.455, 15.261], [1.137, 8.954, 15.188], [-0.583, 4.962, 15.174], [1.426, 6.463, 15.19], [3.44, 7.935, 15.263], [-0.284, 2.471, 15.219], [1.714, 3.989, 15.27], [3.728, 5.475, 15.164], [5.748, 6.968, 15.224], [-0.012, 0.031, 15.236], [2.022, 1.492, 15.193], [4.018, 2.989, 15.198], [5.996, 4.461, 15.255], [4.275, 0.512, 15.254], [6.33, 1.977, 15.229], [8.329, 3.506, 15.255], [8.59, 0.995, 15.208], [1.434, 0.166, 13.181], [-3.729, 7.121, 13.181], [-1.721, 8.611, 13.181], [5.737, 0.662, 13.181], [-1.434, 6.127, 13.181], [0.574, 7.618, 13.181], [2.582, 9.108, 13.181], [-1.147, 3.643, 13.181], [0.86, 5.134, 13.181], [2.868, 6.624, 13.181], [4.876, 8.115, 13.181], [10.039, 1.159, 13.181], [1.147, 2.65, 13.181], [3.155, 4.14, 13.181], [5.163, 5.63, 13.181], [3.442, 1.656, 13.181], [5.45, 3.146, 13.181], [7.458, 4.637, 13.181], [7.744, 2.153, 13.181], [0.574, 1.325, 11.122], [-4.589, 8.28, 11.122], [2.868, 0.331, 11.122], [4.876, 1.822, 11.122], [-2.295, 7.287, 11.122], [-0.287, 8.777, 11.122], [7.171, 0.828, 11.122], [-2.008, 4.802, 11.122], [0.0, 6.293, 11.122], [2.008, 7.783, 11.122], [4.016, 9.274, 11.122], [9.179, 2.318, 11.122], [0.287, 3.809, 11.122], [2.295, 5.299, 11.122], [4.302, 6.79, 11.122], [2.582, 2.815, 11.122], [4.589, 4.306, 11.122], [6.597, 5.796, 11.122], [6.884, 3.312, 11.122], [-0.287, 2.484, 9.056], [0.0, 0.0, 9.056], [2.008, 1.49, 9.056], [4.016, 2.981, 9.056], [-3.155, 8.446, 9.056], [4.302, 0.497, 9.056], [6.31, 1.987, 9.056], [-2.868, 5.962, 9.056], [-0.86, 7.452, 9.056], [1.147, 8.943, 9.056], [8.605, 0.994, 9.056], [8.318, 3.478, 9.056], [-0.574, 4.968, 9.056], [1.434, 6.458, 9.056], [3.442, 7.949, 9.056], [1.721, 3.974, 9.056], [3.729, 5.465, 9.056], [5.737, 6.955, 9.056], [6.024, 4.471, 9.056], [-1.147, 3.643, 7.0], [10.039, 1.159, 7.0], [1.147, 2.65, 7.0], [3.155, 4.14, 7.0], [1.434, 0.166, 7.0], [3.442, 1.656, 7.0], [5.45, 3.146, 7.0], [-3.729, 7.121, 7.0], [-1.721, 8.611, 7.0], [5.737, 0.662, 7.0], [7.744, 2.153, 7.0], [7.458, 4.637, 7.0], [-1.434, 6.127, 7.0], [0.574, 7.618, 7.0], [2.582, 9.108, 7.0], [0.86, 5.134, 7.0], [2.868, 6.624, 7.0], [4.876, 8.115, 7.0], [5.163, 5.63, 7.0]]}, "structure_after_dft": {"cell_A": [[10.9, 0.0, 0.0], [-5.45, 9.439, 0.0], [0.0, 0.0, 27.472]], "symbols": ["Hf", "S", "S", "Hf", "S", "S", "Hf", "S", "S", "Hf", "S", "S", "Hf", "S", "S", "Hf", "S", "S", "Hf", "S", "S", "Hf", "S", "S", "Hf", "S", "S", "Cu", "Cu", "Cu", "Cu", "Cu", "Cu", "Cu", "Cu", "Cu", "Cu", "Cu", "Cu", "Cu", "Cu", "Cu", "Cu", "Cu", "Cu", "Cu", "Cu", "Cu", "Cu", "Cu", "Cu", "Cu", "Cu", "Cu", "Cu", "Cu", "Cu", "Cu", "Cu", "Cu", "Cu", "Cu", "Cu", "Cu", "Cu", "Cu", "Cu", "Cu", "Cu", "Cu", "Cu", "Cu", "Cu", "Cu", "Cu", "Cu", "Cu", "Cu", "Cu", "Cu", "Cu", "Cu", "Cu", "Cu", "Cu", "Cu", "Cu", "Cu", "Cu", "Cu", "Cu", "Cu", "Cu", "Cu", "Cu", "Cu", "Cu", "Cu", "Cu", "Cu", "Cu", "Cu", "Cu", "Cu", "Cu", "Cu", "Cu", "Cu", "Cu", "Cu", "Cu", "Cu", "Cu", "Cu", "Cu", "Cu", "Cu", "Cu", "Cu", "Cu", "Cu", "Cu"], "positions_A": [[8.877, 0.026, 19.007], [8.876, 2.109, 20.431], [10.69, 1.076, 17.476], [7.065, 3.163, 19.017], [7.062, 5.262, 20.423], [8.887, 4.196, 17.501], [5.248, 6.32, 19.013], [5.254, 8.423, 20.406], [7.062, 7.348, 17.46], [12.518, 0.016, 18.976], [12.521, 2.093, 20.422], [14.341, 1.085, 17.481], [10.701, 3.154, 19.03], [10.679, 5.254, 20.437], [12.522, 4.216, 17.557], [8.872, 6.301, 19.006], [8.869, 8.407, 20.404], [10.702, 7.348, 17.524], [16.142, 0.016, 19.008], [16.158, 2.107, 20.432], [17.957, 1.072, 17.476], [14.344, 3.164, 19.036], [14.345, 5.267, 20.441], [16.148, 4.216, 17.511], [12.508, 6.312, 19.054], [12.509, 8.428, 20.431], [14.312, 7.357, 17.53], [-3.165, 8.426, 15.229], [-2.869, 5.964, 15.203], [-0.836, 7.445, 15.263], [1.145, 8.947, 15.188], [-0.578, 4.956, 15.179], [1.432, 6.456, 15.194], [3.445, 7.926, 15.265], [-0.281, 2.464, 15.229], [1.72, 3.978, 15.269], [3.733, 5.466, 15.169], [5.752, 6.959, 15.229], [-0.006, 0.022, 15.239], [2.026, 1.481, 15.199], [4.023, 2.98, 15.202], [6.0, 4.456, 15.258], [4.284, 0.502, 15.256], [6.335, 1.969, 15.237], [8.331, 3.501, 15.258], [8.596, 0.987, 15.209], [1.434, 0.166, 13.182], [-3.729, 7.121, 13.182], [-1.721, 8.611, 13.182], [5.737, 0.662, 13.182], [-1.434, 6.127, 13.182], [0.574, 7.618, 13.182], [2.582, 9.108, 13.182], [-1.147, 3.643, 13.182], [0.86, 5.134, 13.182], [2.868, 6.624, 13.182], [4.876, 8.115, 13.182], [10.039, 1.159, 13.182], [1.147, 2.65, 13.182], [3.155, 4.14, 13.182], [5.163, 5.63, 13.182], [3.442, 1.656, 13.182], [5.45, 3.146, 13.182], [7.458, 4.637, 13.182], [7.744, 2.153, 13.182], [0.574, 1.325, 11.122], [-4.589, 8.28, 11.122], [2.868, 0.331, 11.122], [4.876, 1.822, 11.122], [-2.295, 7.287, 11.122], [-0.287, 8.777, 11.122], [7.171, 0.828, 11.122], [-2.008, 4.802, 11.122], [0.0, 6.293, 11.122], [2.008, 7.783, 11.122], [4.016, 9.274, 11.122], [9.179, 2.318, 11.122], [0.287, 3.809, 11.122], [2.295, 5.299, 11.122], [4.302, 6.79, 11.122], [2.582, 2.815, 11.122], [4.589, 4.306, 11.122], [6.597, 5.796, 11.122], [6.884, 3.312, 11.122], [-0.287, 2.484, 9.062], [0.0, 0.0, 9.062], [2.008, 1.49, 9.062], [4.016, 2.981, 9.062], [-3.155, 8.446, 9.062], [4.302, 0.497, 9.062], [6.31, 1.987, 9.062], [-2.868, 5.962, 9.062], [-0.86, 7.452, 9.062], [1.147, 8.943, 9.062], [8.605, 0.994, 9.062], [8.318, 3.478, 9.062], [-0.574, 4.968, 9.062], [1.434, 6.458, 9.062], [3.442, 7.949, 9.062], [1.721, 3.974, 9.062], [3.729, 5.465, 9.062], [5.737, 6.955, 9.062], [6.024, 4.471, 9.062], [-1.147, 3.643, 7.01], [10.039, 1.159, 7.01], [1.147, 2.65, 7.01], [3.155, 4.14, 7.01], [1.434, 0.166, 7.01], [3.442, 1.656, 7.01], [5.45, 3.146, 7.01], [-3.729, 7.121, 7.01], [-1.721, 8.611, 7.01], [5.737, 0.662, 7.01], [7.744, 2.153, 7.01], [7.458, 4.637, 7.01], [-1.434, 6.127, 7.01], [0.574, 7.618, 7.01], [2.582, 9.108, 7.01], [0.86, 5.134, 7.01], [2.868, 6.624, 7.01], [4.876, 8.115, 7.01], [5.163, 5.63, 7.01]]}}, {"contact_thickness": "6 planes", "contact_strains": [-0.0069, -0.0069], "area_A2": 102.89, "weight": 0.5, "values": {"electron_barrier_eV": 0.264, "hole_barrier_eV": 1.789, "work_function_of_slab_underside_eV": 4.968, "vacuum_level_change_on_adding_sheet_eV": 0.055, "rigid_work_of_separation_J_per_m2": 0.953, "spacing_between_outer_planes_A": 2.276}, "largest_force_eV_per_A": 0.014, "structure_from_learned_potential": {"cell_A": [[10.9, 0.0, 0.0], [-5.45, 9.439, 0.0], [0.0, 0.0, 29.549]], "symbols": ["Hf", "S", "S", "Hf", "S", "S", "Hf", "S", "S", "Hf", "S", "S", "Hf", "S", "S", "Hf", "S", "S", "Hf", "S", "S", "Hf", "S", "S", "Hf", "S", "S", "Cu", "Cu", "Cu", "Cu", "Cu", "Cu", "Cu", "Cu", "Cu", "Cu", "Cu", "Cu", "Cu", "Cu", "Cu", "Cu", "Cu", "Cu", "Cu", "Cu", "Cu", "Cu", "Cu", "Cu", "Cu", "Cu", "Cu", "Cu", "Cu", "Cu", "Cu", "Cu", "Cu", "Cu", "Cu", "Cu", "Cu", "Cu", "Cu", "Cu", "Cu", "Cu", "Cu", "Cu", "Cu", "Cu", "Cu", "Cu", "Cu", "Cu", "Cu", "Cu", "Cu", "Cu", "Cu", "Cu", "Cu", "Cu", "Cu", "Cu", "Cu", "Cu", "Cu", "Cu", "Cu", "Cu", "Cu", "Cu", "Cu", "Cu", "Cu", "Cu", "Cu", "Cu", "Cu", "Cu", "Cu", "Cu", "Cu", "Cu", "Cu", "Cu", "Cu", "Cu", "Cu", "Cu", "Cu", "Cu", "Cu", "Cu", "Cu", "Cu", "Cu", "Cu", "Cu", "Cu", "Cu", "Cu", "Cu", "Cu", "Cu", "Cu", "Cu", "Cu", "Cu", "Cu", "Cu", "Cu", "Cu", "Cu", "Cu", "Cu", "Cu", "Cu"], "positions_A": [[5.534, 9.248, 21.151], [5.535, 11.356, 22.547], [7.338, 10.292, 19.631], [3.717, 12.39, 21.12], [3.729, 14.482, 22.549], [5.529, 13.438, 19.593], [1.926, 15.534, 21.126], [1.922, 17.635, 22.54], [3.733, 16.584, 19.607], [9.176, 9.255, 21.111], [9.179, 11.35, 22.524], [10.988, 10.282, 19.569], [7.351, 12.399, 21.117], [7.353, 14.481, 22.548], [9.164, 13.44, 19.589], [5.54, 15.529, 21.122], [5.533, 17.632, 22.538], [7.364, 16.564, 19.615], [12.791, 9.232, 21.114], [12.792, 11.336, 22.526], [14.623, 10.283, 19.636], [10.994, 12.384, 21.087], [11.003, 14.467, 22.529], [12.819, 13.445, 19.589], [9.178, 15.519, 21.132], [9.156, 17.624, 22.541], [10.996, 16.586, 19.663], [-3.156, 8.457, 17.251], [-2.865, 5.973, 17.285], [-0.888, 7.438, 17.329], [1.139, 8.948, 17.284], [-0.556, 4.953, 17.315], [1.443, 6.485, 17.338], [3.434, 7.945, 17.248], [-0.297, 2.498, 17.272], [1.711, 3.974, 17.284], [3.731, 5.453, 17.296], [5.725, 6.968, 17.349], [-0.007, 0.006, 17.272], [2.002, 1.474, 17.342], [4.003, 3.01, 17.322], [6.04, 4.473, 17.279], [4.317, 0.508, 17.316], [6.294, 1.974, 17.296], [8.288, 3.49, 17.334], [8.62, 0.994, 17.343], [1.434, 0.166, 15.263], [-3.729, 7.121, 15.263], [-1.721, 8.611, 15.263], [5.737, 0.662, 15.263], [-1.434, 6.127, 15.263], [0.574, 7.618, 15.263], [2.582, 9.108, 15.263], [-1.147, 3.643, 15.263], [0.86, 5.134, 15.263], [2.868, 6.624, 15.263], [4.876, 8.115, 15.263], [10.039, 1.159, 15.263], [1.147, 2.65, 15.263], [3.155, 4.14, 15.263], [5.163, 5.63, 15.263], [3.442, 1.656, 15.263], [5.45, 3.146, 15.263], [7.458, 4.637, 15.263], [7.744, 2.153, 15.263], [0.574, 1.325, 13.2], [-4.589, 8.28, 13.2], [2.868, 0.331, 13.2], [4.876, 1.822, 13.2], [-2.295, 7.287, 13.2], [-0.287, 8.777, 13.2], [7.171, 0.828, 13.2], [-2.008, 4.802, 13.2], [0.0, 6.293, 13.2], [2.008, 7.783, 13.2], [4.016, 9.274, 13.2], [9.179, 2.318, 13.2], [0.287, 3.809, 13.2], [2.295, 5.299, 13.2], [4.302, 6.79, 13.2], [2.582, 2.815, 13.2], [4.589, 4.306, 13.2], [6.597, 5.796, 13.2], [6.884, 3.312, 13.2], [-0.287, 2.484, 11.126], [0.0, 0.0, 11.126], [2.008, 1.49, 11.126], [4.016, 2.981, 11.126], [-3.155, 8.446, 11.126], [4.302, 0.497, 11.126], [6.31, 1.987, 11.126], [-2.868, 5.962, 11.126], [-0.86, 7.452, 11.126], [1.147, 8.943, 11.126], [8.605, 0.994, 11.126], [8.318, 3.478, 11.126], [-0.574, 4.968, 11.126], [1.434, 6.458, 11.126], [3.442, 7.949, 11.126], [1.721, 3.974, 11.126], [3.729, 5.465, 11.126], [5.737, 6.955, 11.126], [6.024, 4.471, 11.126], [-1.147, 3.643, 9.057], [10.039, 1.159, 9.057], [1.147, 2.65, 9.057], [3.155, 4.14, 9.057], [1.434, 0.166, 9.057], [3.442, 1.656, 9.057], [5.45, 3.146, 9.057], [-3.729, 7.121, 9.057], [-1.721, 8.611, 9.057], [5.737, 0.662, 9.057], [7.744, 2.153, 9.057], [7.458, 4.637, 9.057], [-1.434, 6.127, 9.057], [0.574, 7.618, 9.057], [2.582, 9.108, 9.057], [0.86, 5.134, 9.057], [2.868, 6.624, 9.057], [4.876, 8.115, 9.057], [5.163, 5.63, 9.057], [-2.008, 4.802, 7.0], [9.179, 2.318, 7.0], [0.287, 3.809, 7.0], [2.295, 5.299, 7.0], [0.574, 1.325, 7.0], [2.582, 2.815, 7.0], [4.589, 4.306, 7.0], [-4.589, 8.28, 7.0], [2.868, 0.331, 7.0], [4.876, 1.822, 7.0], [6.884, 3.312, 7.0], [6.597, 5.796, 7.0], [-2.295, 7.287, 7.0], [-0.287, 8.777, 7.0], [7.171, 0.828, 7.0], [0.0, 6.293, 7.0], [2.008, 7.783, 7.0], [4.016, 9.274, 7.0], [4.302, 6.79, 7.0]]}, "structure_after_dft": {"cell_A": [[10.9, 0.0, 0.0], [-5.45, 9.439, 0.0], [0.0, 0.0, 29.549]], "symbols": ["Hf", "S", "S", "Hf", "S", "S", "Hf", "S", "S", "Hf", "S", "S", "Hf", "S", "S", "Hf", "S", "S", "Hf", "S", "S", "Hf", "S", "S", "Hf", "S", "S", "Cu", "Cu", "Cu", "Cu", "Cu", "Cu", "Cu", "Cu", "Cu", "Cu", "Cu", "Cu", "Cu", "Cu", "Cu", "Cu", "Cu", "Cu", "Cu", "Cu", "Cu", "Cu", "Cu", "Cu", "Cu", "Cu", "Cu", "Cu", "Cu", "Cu", "Cu", "Cu", "Cu", "Cu", "Cu", "Cu", "Cu", "Cu", "Cu", "Cu", "Cu", "Cu", "Cu", "Cu", "Cu", "Cu", "Cu", "Cu", "Cu", "Cu", "Cu", "Cu", "Cu", "Cu", "Cu", "Cu", "Cu", "Cu", "Cu", "Cu", "Cu", "Cu", "Cu", "Cu", "Cu", "Cu", "Cu", "Cu", "Cu", "Cu", "Cu", "Cu", "Cu", "Cu", "Cu", "Cu", "Cu", "Cu", "Cu", "Cu", "Cu", "Cu", "Cu", "Cu", "Cu", "Cu", "Cu", "Cu", "Cu", "Cu", "Cu", "Cu", "Cu", "Cu", "Cu", "Cu", "Cu", "Cu", "Cu", "Cu", "Cu", "Cu", "Cu", "Cu", "Cu", "Cu", "Cu", "Cu", "Cu", "Cu", "Cu", "Cu", "Cu", "Cu"], "positions_A": [[5.534, 9.253, 21.131], [5.536, 11.366, 22.512], [7.335, 10.297, 19.602], [3.717, 12.396, 21.09], [3.727, 14.488, 22.512], [5.529, 13.448, 19.56], [1.92, 15.542, 21.102], [1.922, 17.643, 22.512], [3.727, 16.591, 19.578], [9.173, 9.258, 21.083], [9.181, 11.359, 22.481], [10.99, 10.284, 19.534], [7.351, 12.405, 21.084], [7.353, 14.487, 22.51], [9.163, 13.456, 19.552], [5.538, 15.538, 21.096], [5.532, 17.641, 22.502], [7.361, 16.575, 19.587], [12.794, 9.239, 21.088], [12.79, 11.347, 22.485], [14.626, 10.286, 19.609], [10.993, 12.393, 21.048], [11.0, 14.471, 22.494], [12.819, 13.459, 19.553], [9.176, 15.531, 21.106], [9.156, 17.632, 22.515], [10.994, 16.599, 19.632], [-3.153, 8.451, 17.25], [-2.864, 5.969, 17.287], [-0.887, 7.437, 17.329], [1.145, 8.947, 17.284], [-0.551, 4.951, 17.317], [1.445, 6.485, 17.338], [3.437, 7.942, 17.249], [-0.292, 2.496, 17.269], [1.715, 3.969, 17.282], [3.733, 5.45, 17.302], [5.728, 6.965, 17.346], [-0.003, 0.002, 17.271], [2.004, 1.469, 17.341], [4.008, 3.006, 17.318], [6.043, 4.467, 17.282], [4.318, 0.502, 17.316], [6.298, 1.973, 17.298], [8.297, 3.484, 17.331], [8.628, 0.988, 17.34], [1.434, 0.166, 15.262], [-3.729, 7.121, 15.262], [-1.721, 8.611, 15.262], [5.737, 0.662, 15.262], [-1.434, 6.127, 15.262], [0.574, 7.618, 15.262], [2.582, 9.108, 15.262], [-1.147, 3.643, 15.262], [0.86, 5.134, 15.262], [2.868, 6.624, 15.262], [4.876, 8.115, 15.262], [10.039, 1.159, 15.262], [1.147, 2.65, 15.262], [3.155, 4.14, 15.262], [5.163, 5.63, 15.262], [3.442, 1.656, 15.262], [5.45, 3.146, 15.262], [7.458, 4.637, 15.262], [7.744, 2.153, 15.262], [0.574, 1.325, 13.2], [-4.589, 8.28, 13.2], [2.868, 0.331, 13.2], [4.876, 1.822, 13.2], [-2.295, 7.287, 13.2], [-0.287, 8.777, 13.2], [7.171, 0.828, 13.2], [-2.008, 4.802, 13.2], [0.0, 6.293, 13.2], [2.008, 7.783, 13.2], [4.016, 9.274, 13.2], [9.179, 2.318, 13.2], [0.287, 3.809, 13.2], [2.295, 5.299, 13.2], [4.302, 6.79, 13.2], [2.582, 2.815, 13.2], [4.589, 4.306, 13.2], [6.597, 5.796, 13.2], [6.884, 3.312, 13.2], [-0.287, 2.484, 11.134], [0.0, 0.0, 11.134], [2.008, 1.49, 11.134], [4.016, 2.981, 11.134], [-3.155, 8.446, 11.134], [4.302, 0.497, 11.134], [6.31, 1.987, 11.134], [-2.868, 5.962, 11.134], [-0.86, 7.452, 11.134], [1.147, 8.943, 11.134], [8.605, 0.994, 11.134], [8.318, 3.478, 11.134], [-0.574, 4.968, 11.134], [1.434, 6.458, 11.134], [3.442, 7.949, 11.134], [1.721, 3.974, 11.134], [3.729, 5.465, 11.134], [5.737, 6.955, 11.134], [6.024, 4.471, 11.134], [-1.147, 3.643, 9.074], [10.039, 1.159, 9.074], [1.147, 2.65, 9.074], [3.155, 4.14, 9.074], [1.434, 0.166, 9.074], [3.442, 1.656, 9.074], [5.45, 3.146, 9.074], [-3.729, 7.121, 9.074], [-1.721, 8.611, 9.074], [5.737, 0.662, 9.074], [7.744, 2.153, 9.074], [7.458, 4.637, 9.074], [-1.434, 6.127, 9.074], [0.574, 7.618, 9.074], [2.582, 9.108, 9.074], [0.86, 5.134, 9.074], [2.868, 6.624, 9.074], [4.876, 8.115, 9.074], [5.163, 5.63, 9.074], [-2.008, 4.802, 7.024], [9.179, 2.318, 7.024], [0.287, 3.809, 7.024], [2.295, 5.299, 7.024], [0.574, 1.325, 7.024], [2.582, 2.815, 7.024], [4.589, 4.306, 7.024], [-4.589, 8.28, 7.024], [2.868, 0.331, 7.024], [4.876, 1.822, 7.024], [6.884, 3.312, 7.024], [6.597, 5.796, 7.024], [-2.295, 7.287, 7.024], [-0.287, 8.777, 7.024], [7.171, 0.828, 7.024], [0.0, 6.293, 7.024], [2.008, 7.783, 7.024], [4.016, 9.274, 7.024], [4.302, 6.79, 7.024]]}}], "notes_on_the_results": {"known_limit": "For monolayer HfS₂ on Cu(111), the barriers depend on where in the sheet its HSE06 edges are lined up. If r²SCAN+rVV10's potential is read at the face that is away from the contact, in place of the innermost atoms, the electron barrier is about 0.19 eV lower, and the hole barrier as much higher, which is 9% of the sheet's gap. Which reading is the better is untested here, so that is an uncertainty, and not a correction. Both come from the same runs of our DFT code, and differ because the contact doesn't shift the potential evenly through the sheet.", "notes": ["in the slab's own method the sheet's conduction edge lies at +0.06 eV from the Fermi level, so with 0.1 eV of smearing electrons enter that band and hold the Fermi level there; the electron barrier uses HSE06's edge with its spin–orbit shift, which lies at +0.19 eV from that one", "some of the sheet's atoms lie about a bond's length from the contact's, so mixed states may lie in its gap"]}, "run_times": ["starting structure from the learned potential PET-MAD, 2 runs (122 to 141 atoms): 109 to 146 s each on 16 vCPUs (Intel Xeon).", "r²SCAN+rVV10 relaxation in our DFT code, 2 runs (122 to 141 atoms): 1,274 to 2,997 s each on 60 vCPUs (Intel Xeon).", "r²SCAN+rVV10 single point in our DFT code, 2 runs (122 to 141 atoms): 450 to 1,652 s each on 60 vCPUs (AMD EPYC, Intel Xeon).", "r²SCAN+rVV10 single points on the whole and its two parts in our DFT code, 2 runs (122 to 141 atoms): 163 to 278 s each on 60 vCPUs (AMD EPYC)."]}